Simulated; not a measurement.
{"property": "XPS core-level shifts at a defect", "host": "bixbyite Y₂O₃", "formula": "Y2O3", "space_group": "Ia-3", "defect": "an interstitial H next to an interstitial O", "symbol": "H_i–O_i(+1)", "charge": 1, "series": ["Core-level shifts of the host's atoms around an interstitial guest next to an interstitial O in bixbyite Y₂O₃"], "method": "Every value is calculated by DFT, and not measured, in the plane-wave PAW program VASP 6.6.1. The cell has 160 sites, on a lattice from r²SCAN in our DFT code, with one mean-value k-point, a cutoff of 410 eV and the PAW files H, O and Y_sv. The start is the lowest state of this charge in an earlier search of many sites, shapes and spins, in r²SCAN and HSE06. Its relaxation is in the meta-GGA r²SCAN, as a closed shell. That state's bonds, charges and core levels are used to choose at most three atoms, within 5.5 Å of the defect. On that structure, r²SCAN, the screened hybrid HSE06 and the GGA PBEsol give each one's binding energy as the difference of two total energies (ΔSCF), without and with a whole core hole. Its electron leaves the cell, the valence electrons relax, and the atoms and the other core electrons are held. The hole has no spin, and there is no spin–orbit coupling. Such an energy holds a constant of the PAW file, so only its shift is given, from a reference in the same supercell. Our own code aligns each cell with the perfect one by its far atoms' core levels, and takes out the potential of a charged defect's images, as Kumagai and Oba's point charges (Phys. Rev. B 89, 195205) in the crystal's calculated static permittivity. Bader charges are from critic2, with the smooth valence density summed in the whole density's basins, so they can differ from all-electron ones. The warm-ups start from neutral atoms' density, which in a charged cell draws a harmless warning from VASP's mixer (BRMIX).", "definitions": "A positive shift is to a higher binding energy. It's that between two peaks of one sample, with one Fermi level, in the limit of few defects. A defect that moves the Fermi level also moves all the peaks together, which isn't counted. A charged defect's own potential is counted, with no screening by free carriers or by a nearby defect of the other sign. The initial-state part is from the Kohn–Sham core level in the ground state, and the screening part is the rest, which is negative where the electrons screen the hole better than at the reference. The final state is the one that an SCF with a closed shell reached, and there are no satellites, widths or intensities. Few atoms lie beside a dilute defect, so a shift doesn't show that its peak could be seen. A small v is a vacancy.", "lab_check": "This method missed its lab check, whose mark was a mean miss of 25%. On 36 shifts of a host's atom with one or two known bonds changed, r²SCAN's mean miss was 0.63 eV, or 56% of the measured shifts' mean size (59% in HSE06 and 52% in PBEsol). Of the 34 that were measured at 0.3 eV or more, it gave 33 the right sign and 1 almost no shift, but it gave the smaller shift of Si–H in silicon the wrong sign. All are lines of O, C, Si, Ge or As, so no metal's line was checked, and none was measured at a lone defect in a bulk crystal. They are of the same bond at a surface, at an interface or in a film, where its strain, screening and charge differ. Our shift was too large in 13 of the 14 where our defect was charged (mostly O–H), and too small in 15 of the 22 where it was neutral. On 6 shifts between two forms of a guest, mostly in heavily doped or implanted samples, r²SCAN's mean miss was 2.55 eV (89%), with every sign right. Most of that miss is from two shifts in SiO₂ between forms of opposite charge, which it made about 2.5 times too large.", "known_error": "In our tests in r²SCAN, a cell about twice as large moved 35 shifts at 16 charged defects by a mean 0.02 eV (1.5% of their mean size) and at most 0.08, and 12 shifts at 6 neutral ones by a mean 0.04 eV (6%) and at most 0.15, at a deep defect in silicon. A cutoff of 600 eV with harder PAW files for the light elements moved 20 shifts by a mean 0.01 eV (0.7%). Like atoms' core levels in the perfect cells differ by up to 0.04 eV, and mostly by under 0.01, so a shift of under 0.1 eV means little. Searching 61 defects again, with three times the random moves, found a lower state at 7 of their 183 stable charges (4%).", "notes": ["H has no core level."], "lines": [{"line": "Y 3d", "atom": "Y8", "which": "the Y whose bonds the defect changes most, or one of several such, which is on or near a site of its own, 2.3 Å from the nearest part of the defect", "neighbours_in_r²SCAN": "7 O at 2.23 to 2.37 Å and 1 H at 2.35 Å", "Bader_charge_in_r²SCAN_e": 2.2, "against": "the line of Y on the same kind of site in the perfect crystal", "shift_eV": {"r²SCAN": 0.48, "HSE06": 0.52, "PBEsol": 0.43}, "shift_from_the_mean_line_of_all_its_sites_eV": {"r²SCAN": 0.46, "HSE06": 0.49, "PBEsol": 0.41}, "agreement_between_methods": "The three methods agree on the sign. They span 0.09 eV, or 19% of their mean size.", "parts_in_r²SCAN_eV": {"initial_state": 0.49, "screening": -0.01}, "alignment_and_images_included_in_r²SCAN_eV": 0.28, "reference_sites_in_r²SCAN": [{"share": 0.25, "neighbours": "6 O at 2.28 Å", "Bader_charge_e": 2.21, "shift_from_the_mean_eV": 0.08}, {"is_this_atom's": true, "share": 0.75, "neighbours": "6 O at 2.25 to 2.33 Å", "Bader_charge_e": 2.2, "shift_from_the_mean_eV": -0.03}]}, {"line": "O 1s", "atom": "O3", "which": "an O that is bonded to H, and is on or near a site of its own, 1.0 Å from the nearest part of the defect", "neighbours_in_r²SCAN": "1 H at 0.99 Å, 4 Y at 2.37 to 2.81 Å and 1 O at 2.72 Å", "Bader_charge_in_r²SCAN_e": -1.44, "against": "the line of O in the perfect crystal", "shift_eV": {"r²SCAN": 2.65, "HSE06": 2.7, "PBEsol": 2.42}, "agreement_between_methods": "The three methods agree on the sign. They span 0.28 eV, or 11% of their mean size.", "parts_in_r²SCAN_eV": {"initial_state": 1.94, "screening": 0.71}, "alignment_and_images_included_in_r²SCAN_eV": 0.27, "reference_sites_in_r²SCAN": [{"neighbours": "4 Y at 2.25 to 2.33 Å", "Bader_charge_e": -1.47}]}, {"line": "O 1s", "atom": "O4", "which": "of the O at and around the defect, the one with the largest initial-state shift, which is bonded to the defect's own O", "neighbours_in_r²SCAN": "1 O at 1.48 Å and 3 Y at 2.21 to 2.35 Å", "Bader_charge_in_r²SCAN_e": -0.8, "against": "the line of O in the perfect crystal", "shift_eV": {"r²SCAN": 3.05, "HSE06": 3.21, "PBEsol": 2.9}, "agreement_between_methods": "The three methods agree on the sign. They span 0.31 eV, or 10% of their mean size.", "parts_in_r²SCAN_eV": {"initial_state": 2.9, "screening": 0.15}, "alignment_and_images_included_in_r²SCAN_eV": 0.27, "reference_sites_in_r²SCAN": [{"neighbours": "4 Y at 2.25 to 2.33 Å", "Bader_charge_e": -1.47}]}], "structure_in_r²SCAN": {"shape": "One H lies between the sites, with 1 O at 0.99 Å. One O lies 0.90 Å from a 4-fold site of O, with 1 O at 1.48 Å and 3 Y at 2.22 to 2.36 Å. Those two atoms are 4.29 Å apart. Of the host's other atoms, these have drawn apart: Y–O from 2.28 to 3.13 Å.", "largest_force_eV_per_Å": 0.03, "triplet_above_the_closed_shell_at_this_structure_and_k_point_eV": 3.97, "nearest_and_most_shifted_atoms": {"columns": "atom, x, y and z (Å from the defect's middle), Bader charge (e), and initial-state shift (eV; O 1s and Y 3d) from its own site in the perfect crystal, or for one of the defect's own atoms from its reference", "rows": ["O1 0.442 0.346 2.069 -0.74 +2.81", "H2 -0.442 -0.346 -2.069 +0.62 –", "O3 0.194 0.331 -1.720 -1.44 +1.94", "O4 1.314 0.455 0.873 -0.80 +2.90", "O5 -1.614 -1.697 -1.541 -1.47 +0.52", "Y6 2.078 -1.103 2.443 +2.19 +0.03", "Y7 -0.799 2.177 2.409 +2.21 +0.20", "Y8 -0.650 -0.680 0.245 +2.20 +0.49", "Y9 -0.684 2.117 -3.045 +2.21 +0.36", "Y10 2.080 -0.314 -3.030 +2.20 +0.39", "O11 -2.135 0.664 -3.984 -1.46 +0.31", "O12 -1.730 0.577 3.770 -1.45 +0.17", "O13 0.841 -1.890 -3.986 -1.46 +0.29", "O14 -2.020 1.011 0.872 -1.46 +0.27", "O15 0.391 -1.870 3.817 -1.45 +0.05", "O16 0.738 -2.324 0.935 -1.46 +0.15", "Y17 1.789 2.213 -0.377 +2.19 +0.54", "O18 0.828 3.395 -1.949 -1.47 +0.49", "O19 3.291 3.121 0.848 -1.45 +0.47"]}, "primitive_cell_Å": ["5.3045 5.3045 5.3045", "5.3045 -5.3045 -5.3045", "-5.3045 5.3045 -5.3045"], "supercell_matrix": [[-1, 1, 0], [0, -1, 1], [1, 2, 1]], "nearest_image_Å": 15}, "run_times": ["r²SCAN relaxation in VASP, with core levels and a triplet's single point (162 atoms): 1,674 s on 16 vCPUs (AMD EPYC).", "r²SCAN relaxation of the perfect cell in VASP, with core levels and Bader charges (160 atoms): 566 s on 16 vCPUs (AMD EPYC).", "r²SCAN single point in VASP, and its Bader charges in critic2, 2 runs (160 to 162 atoms): 513 to 779 s each on 16 vCPUs (AMD EPYC).", "r²SCAN single points without a core hole and with each, in VASP, from a semilocal warm-up, 3 runs (160 to 162 atoms): 897 to 3,636 s each on 16 vCPUs (AMD EPYC).", "HSE06 single point without a core hole, in VASP, from a semilocal warm-up, 2 runs (160 to 162 atoms): 3,844 to 4,772 s each on 16 vCPUs (AMD EPYC).", "HSE06 single point with a core hole, in VASP, from a semilocal warm-up, 6 runs (160 to 162 atoms): 2,509 to 4,084 s each on 16 vCPUs (AMD EPYC, Intel Xeon).", "PBEsol single points without a core hole and with each, in VASP, from a semilocal warm-up, 3 runs (160 to 162 atoms): 494 to 1,637 s each on 16 vCPUs (AMD EPYC).", "PBEsol single point without a core hole, in VASP, from a semilocal warm-up (160 atoms): 256 s on 16 vCPUs (AMD EPYC)."]}